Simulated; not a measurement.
{"formula": "Li2AgNiF6", "space_group": "P1", "property": "magnetic ground state among collinear orders", "method": {"name": "r²SCAN+U (U = 2.4 eV on Ni)", "program": "dft", "known_error": "On oxides and halides with a U in our tests, it told rightly whether a magnet has a net moment or is an antiferromagnet in 158 of 184, missed measured ordered moments by 0.3 μB on average, and gave an order to 10 of 11 that really have none. Its competing phases and elements may have used any of our builds. Put on one zero, their energies agreed within 0.13 meV per atom in nine of ten, but about one magnetic run in fifty ended in another state."}, "notes": ["The moments are spins alone, and a site's is that within a sphere whose radius is about 0.4 of its atom's shortest bond.", "A label such as F3 counts that element's sites, in the structure's order."], "caution": "Some of these results are doubtful; see the notes after them.", "structure": {"cell": {"a": 5.078, "b": 5.272, "c": 5.425, "alpha": 65.27, "beta": 89.72, "gamma": 61.13}, "sites": [["Li", "1a", 0, 0, 0], ["Li", "1a", 0.478, 0.9777, 0.5226], ["Ag", "1a", 0.7149, 0.5459, 0.1436], ["Ni", "1a", 0.208, 0.5513, 0.6262], ["F", "1a", 0.1615, 0.9754, 0.3546], ["F", "1a", 0.2652, 0.1071, 0.8032], ["F", "1a", 0.4375, 0.3913, 0.3718], ["F", "1a", 0.6082, 0.4111, 0.8565], ["F", "1a", 0.8026, 0.7425, 0.3752], ["F", "1a", 0.9498, 0.7339, 0.8617]], "relaxed_in": "r²SCAN+U (U = 2.4 eV on Ni)", "starting_structure": "a calculated one from the Alexandria database"}, "values": {"magnetic_order": "ferrimagnetic", "kind_of_order_is_decided_in_this_method": false, "net_moment_μB_per_formula_unit": 1.0, "magnetisation_T": 0.1, "site_moments_μB": {"Ag": -0.56, "Ni": 1.71, "F3": -0.06, "F4": -0.07, "F5": -0.06, "F6": -0.06}, "list_of_orders": [{"order": "the ground state's order (spins opposed in all of the Ag–Ni pairs at 3.63 Å, all at 3.74 Å, all at 3.78 Å, all at 4.08 Å and all at 4.14 Å)", "energy_meV_per_magnetic_atom": -29}, {"order": "spins opposed in all of the Ag–Ni pairs at 3.63 Å, all at 3.74 Å, all at 3.78 Å, none at 4.08 Å and none at 4.14 Å", "energy_meV_per_magnetic_atom": -29}, {"order": "spins opposed in none of the Ag–Ni pairs at 3.63 Å, all at 3.74 Å, all at 3.78 Å, all at 4.08 Å and none at 4.14 Å", "energy_meV_per_magnetic_atom": -18.5}, {"order": "spins opposed in none of the Ag–Ni pairs at 3.63 Å, all at 3.74 Å, all at 3.78 Å, none at 4.08 Å and all at 4.14 Å", "energy_meV_per_magnetic_atom": -18.4}, {"order": "parallel spins", "energy_meV_per_magnetic_atom": 0}]}, "ground_state": {"method": "r²SCAN+U", "program": "dft", "energy_above_hull_meV_per_atom": 40}, "notes_on_the_results": {"notes": ["By their coarse meshes of k-points, the list's energies can be several meV off.", "The magnetic order is undecided, since the lowest states are too close to rank with confidence. One of them has opposed spins and no net moment, and the values are for another. Spins are opposed in all of the Ag–Ni pairs at 3.66 Å and in all at 3.75 Å.", "This is the lowest state found from 23 collinear starts. The list's distances and energies, per Ag or Ni atom, are from rougher runs with fewer k-points, on the structure relaxed from parallel spins. With the two compared states relaxed and with the full k-points, this state lies 32 meV per Ag or Ni atom below parallel spins. The gap depends on the order: in r²SCAN+U and on the same k-points, another state, with opposed spins and no net moment, has a gap that is 0.23 eV wider. The list leaves out further states, from −18.0 up.", "The crystal has moments on Ag, which has no U, and in our tests on such compounds the gap in r²SCAN+U was typically a third of HSE06's."]}}